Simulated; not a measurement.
{"material": "amorphous Al₀.₈P₀.₂O₁.₇ on GaN", "family": "amorphous insulators on GaN and silicon carbide", "design": {"channel": "GaN", "host": "Al", "guest": "P", "share": 0.2, "nitrogen": 0}, "what": "band alignment of amorphous Al₀.₈P₀.₂O₁.₇ on GaN(0001)", "method": "The line-up is the mean of 10 stacks in r²SCAN, and the insulator's edges are the median of 6 vibrating cells in dielectric-dependent PBE0. All were quenched with the learned potential PET-MAD. The channel's edges are HSE06's, with spin–orbit coupling. The code is our DFT code, but for the channel's lattice and spin–orbit shift and the permittivity, which are VASP's. The interfaces are abrupt, with no interlayer. A stack has a gap if r²SCAN gives it over 0.3 eV at its one k-point. The others are averaged in, and the barriers are unsound if they are the majority. VASP is version 6.6.1, in our patched build r9 for the channel, and our patched build r10 for the permittivity. Stacks and cells of the glass are tested by their structures, with limits of our own, and those that fail are left out of the means. A stack fails if no chain of bonds leads through its insulator, if it holds a molecule of N₂, or if it partly crystallised. A cell of the glass fails for either of the last two reasons, and also counts as partly crystallised if neighbouring cations' bond-order vectors q₆ overlap by over 0.5 on average. One with a bond between two anions is also run in r²SCAN on 2×2×2 k-points, and fails unless it has a gap of at least 0.5 eV there. Any that fail several tests are counted under only one. The method's own check against measurements was made without these tests. PET-MAD gives forces in two ways, as the gradient of its energy and by a quicker direct prediction, which needn't agree with it. The glass alone was quenched with the gradient. The stacks, and the glasses in the method's own check against measurements, were quenched with the direct forces. On average, the middles of the stacks' films are 99% as dense as the glass. The optical permittivity is from r²SCAN in VASP.", "check_against_measurements": {"summary": "Barriers for holes were compared with 18 photoemission values from three groups, mostly of simple oxides on GaN. A change of insulator within one group's values was 0.63 eV off, against 1.03 eV for predicting no change, but among the metal oxides alone it was hardly better than predicting no change. Barriers for electrons failed the same check (1.6 eV off, no better than no change), and oxynitrides, the interface's own dipole and the other properties are unchecked.", "properties": {"barrier for holes": {"bar": "missed, with an error in a change of 0.63 eV, where 0.5 was allowed and predicting no change gives 1.03", "least_change_taken_as_resolved": "0.65 eV"}}, "failed": {"barrier for electrons": "an error in a change of 1.63 eV, against a bar of 0.50 and 1.60 for predicting no change"}}, "known_limit": "Against 12 measured cases on GaN and SiC, ten of this method's conduction edges were within about 0.8 eV, as often high as low. MgO's was about 3 eV too low, and that of an oxide of Al and Ti 1.5 eV too high. So a change in the barrier for electrons between insulators was no better than predicting none.", "caveats": ["By our own rule, a cell is partly crystallised if its cations' strongest Bragg peak is over half a perfect crystal's. Glassy ones have 0.15 to 0.4 of it, and some lie between.", "The hybrid's gaps of these glasses can miss those of real films by about 2 eV either way. Silica's is 9.9 eV against a measured 8.9 (Afanas'ev and Stesmans, 2000), and MgO's barriers on GaN are 2.3 eV for holes and 0.1 for electrons, against a measured 1.2 and 2.8 (Supardan and colleagues, 2019)."], "against_photoemission": "This very pair wasn't compared. In the check's Al₂O₃ on GaN, the insulator's conduction edge over the channel's valence edge is 0.13 eV above the median of 3 series of measurements (whose values span 0.8 eV), and the barrier for holes is within 0.1 eV of the median of 2 series of measurements (whose values span 0.8 eV). This design may miss by another amount.", "percent_of_stacks_with_a_gap": 90.0, "channel_gap_ev": 3.154, "values": {"electron_barrier_ev": 3.433, "hole_barrier_ev": 1.393, "insulator_gap_ev": 7.98, "density_g_cm3": 2.53, "optical_permittivity": 2.348}, "standard_errors_of_sampling": {"electron_barrier_ev": 0.222, "hole_barrier_ev": 0.232, "insulator_gap_ev": 0.093, "density_g_cm3": 0.014, "optical_permittivity": 0.012}, "tests_of_the_structures": {"stacks": {"calculated": 10, "passed": 10}, "cells_of_the_glass": {"calculated": 6, "passed": 6}}, "definitions": "The barrier for holes is the channel's valence edge less the insulator's, and that for electrons is the insulator's conduction edge less the channel's. By our own rule, the glass's valence edge passes over one filled level for every 20 anions, which in oxides usually puts it 0.2 to 0.7 eV under the highest, and with nitrogen can put it further. Its conduction edge passes over up to as many empty levels that are spread over fewer than ten atoms.", "run_times": ["r²SCAN and HSE06 on the channel's crystal in our DFT code (4 atoms): 11 s on 16 vCPUs (Intel Xeon).", "melt and quench of the insulator on the channel with PET-MAD, 10 runs (301 atoms): 725 to 1,901 s each on 16 vCPUs (AMD EPYC, Intel Xeon).", "r²SCAN relaxation of the stack in our DFT code, 10 runs (391 atoms): 341 to 1,658 s each on 16 vCPUs (AMD EPYC, Intel Xeon).", "melt, quench and vibrations of the glass with PET-MAD, on its energy's gradient, 6 runs (119 atoms): 1,978 to 2,913 s each on 4 vCPUs (Intel Xeon).", "r²SCAN relaxation of the glass in our DFT code, 6 runs (119 atoms): 115 to 256 s each on 16 vCPUs (AMD EPYC).", "levels of the glass in our DFT code, once with HSE06 and twice with dielectric-dependent PBE0, 6 runs (119 atoms): 164 to 231 s each on 16 vCPUs (AMD EPYC)."]}